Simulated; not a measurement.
{"formula": "Tl4Y3BiS8", "space_group": "R-3m", "property": "band gap", "method": {"name": "HSE06, without phonons or spin–orbit coupling, but for the values that name the coupling", "program": "dft", "known_error": "In our tests on 56 compounds of Tl, Pb or Bi, HSE06 without spin–orbit coupling missed the measured gap by 0.5 eV on average, and was usually too wide."}, "notes": ["Whether the gap is direct is left open, since the calculated cell is nearly 4 copies of a smaller one, whose bands it folds together.", "The change that spin–orbit coupling makes to the gap is from HSE06 made self-consistent with it.", "The gap with the coupling is the one to compare with measurement.", "In our tests on 16 gaps under 4 eV, HSE06 with the coupling was 0.2 eV narrower than measured on average, and it can be 1 eV narrower in an ionic crystal."], "structure": {"cell": {"a": 8.046, "c": 22.292}, "sites": [["Tl", "3a", 0, 0, 0], ["Tl", "9e", 0.5, 0, 0], ["Y", "9d", 0.5, 0, 0.5], ["Bi", "3b", 0, 0, 0.5], ["S", "6c", 0, 0, 0.2332], ["S", "18h", 0.1632, 0.8368, 0.0989]], "relaxed_in": "r²SCAN+rVV10", "starting_structure": "a calculated one from the Alexandria database"}, "values": {"band_gap_eV": 1.56, "gap_type": null, "least_direct_gap_eV": null, "band_gap_with_spin_orbit_eV": 0.86}, "ground_state": {"method": "r²SCAN+rVV10", "program": "dft", "energy_above_hull_meV_per_atom": 0, "band_gap_eV": 1.25, "band_gap_with_spin_orbit_eV": 0.57, "magnetic_order": "none"}, "run_times": {"this_property": ["HSE06 single point, 2 runs (16 atoms): 13 s (2×2×2 k-mesh) and 30 s (50 k-points) on 16 vCPUs (Intel Xeon).", "HSE06+SOC single point (16 atoms, 2×2×2 k-mesh): 32 s on 16 vCPUs (AMD EPYC).", "Together these used 20 vCPU-minutes."]}}